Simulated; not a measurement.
{"formula": "K2Cu3CoF12", "space_group": "P-1", "property": "relaxed structure and formation energy", "method": {"name": "r²SCAN+U (U = 3 eV on Cu and 2.3 eV on Co)", "program": "dft", "known_error": "On oxides, oxysalts and halides of mono- and divalent Cu in our tests, each left out of the fit of its elements' energies, it missed measured formation enthalpies by 0.02 eV per atom on average. Its competing phases and elements may have used any of our builds. Put on one zero, their energies agreed within 0.13 meV per atom in nine of ten, but about one magnetic run in fifty ended in another state."}, "notes": ["A learned potential took the relaxation's first steps, and DFT finished it. No distortion of lower symmetry was looked for, except any that an order of spins or orbitals brings, so the crystal may be unstable against one.", "The hull is built from a list of measured and predicted phases of these elements, in the same method. Most of those were relaxed by a learned potential and then loosely by DFT, which in a few left the potential's cell as it was.", "The energies of the metals with a U, and of O₂, F₂ and Cl₂, each have a shift that is fitted to measured formation enthalpies.", "In our tests on fluorides of Cr and Co, the method favoured the metal's higher valence by about 0.2 eV per metal atom, which bears on the energy above the hull.", "A label such as Cu1 counts that element's sites, in the structure's order.", "The formation energy is relative to bcc K, Cu's fitted energy, Co's fitted energy and F₂'s fitted energy.", "Our list of phases has no other structure of this formula, so none was compared.", "In our tests on five chlorides and bromides, the gap in r²SCAN with a U was up to 1.5 eV too narrow. We have tested no fluoride, whose gap may be several eV too narrow.", "r²SCAN+U can choose the wrong magnetic order, or give one to a crystal that really has none.", "Where Cu is beyond divalent, the gap and the moments can be false: r²SCAN with a U gave both to LaCuO₃, whose films are paramagnetic metals (Wang et al., arXiv:2504.07369, 2025).", "With a U, an order of the d orbitals can distort a crystal far more than it really does."], "caution": "Some of these results are doubtful; see the notes after them.", "structure": {"cell": {"a": 6.493, "b": 7.033, "c": 7.063, "alpha": 61.76, "beta": 88.72, "gamma": 63.61}, "sites": [["K", "2i", 0.3925, 0.6806, 0.686], ["Cu", "1a", 0, 0, 0], ["Cu", "1c", 0, 0.5, 0], ["Cu", "1d", 0.5, 0, 0], ["Co", "1g", 0, 0.5, 0.5], ["F", "2i", 0.0484, 0.3542, 0.3098], ["F", "2i", 0.1086, 0.1539, 0.7483], ["F", "2i", 0.1459, 0.7078, 0.9914], ["F", "2i", 0.2894, 0.8981, 0.1695], ["F", "2i", 0.3016, 0.4333, 0.5342], ["F", "2i", 0.3671, 0.2769, 0.029]], "relaxed_in": "r²SCAN+U (U = 3 eV on Cu and 2.3 eV on Co)", "before_relaxation": {"source": "a calculated one from the Alexandria database", "space_group": "R-3m", "cell": {"a": 7.211, "c": 17.843}, "sites": [["K", "6c", 0, 0, 0.3801], ["Cu", "9d", 0.5, 0, 0.5], ["Co", "3a", 0, 0, 0], ["F", "18h", 0.1323, 0.8677, 0.9434], ["F", "18h", 0.1338, 0.8662, 0.1912]]}}, "values": {"formation_energy_eV_per_atom": -2.188, "energy_above_hull_meV_per_atom": 1, "band_gap_eV": 1.01, "gap_is_direct": true, "least_direct_gap_eV": 1.01, "density_g_per_cm3": 3.73, "volume_Å3_per_atom": 13.73, "magnetic_order": "ferrimagnetic", "kind_of_order_is_decided_in_this_method": false, "net_moment_μB_per_formula_unit": 2.0, "dimensions_of_bonding": 3, "is_polar": false, "nearest_neighbours_Å": {"Co–F": 1.79, "Cu–F": 1.86, "K–F": 2.57}, "neighbours": {"K": "10 F at 2.57 to 3.25 Å [1 more F at 3.53 Å]", "Cu1": "6 F (2 at 1.87, 2 at 1.89 and 2 at 1.91 Å) [CuF₆ octahedron, angles 86 to 94°]", "Cu2": "6 F (2 at 1.89, 2 at 2.04 and 2 at 2.14 Å) [CuF₆ octahedron, uneven bonds, angles 76 to 104°]", "Cu3": "6 F (2 at 1.86, 2 at 1.95 and 2 at 2.59 Å) [2 more F at 3.00 Å]", "Co": "6 F (2 at 1.79, 2 at 1.99 and 2 at 2.00 Å) [CoF₆ octahedron, uneven bonds, angles 84 to 96°]", "F1": "1 Cu at 1.89 Å, 1 Co at 1.99 Å (Cu–F–Co 131°) and 1 K at 2.98 Å", "F2": "2 Cu at 1.91 and 2.59 Å, 1 Co at 2.00 Å and 1 K at 3.25 Å", "F3": "2 Cu at 1.87 and 2.04 Å (128° apart) and 2 K at 2.69 and 2.96 Å", "F4": "2 Cu at 1.89 and 1.95 Å (115° apart) and 2 K at 3.16 and 3.25 Å", "F5": "1 Co at 1.79 Å and 2 K at 2.57 and 2.69 Å", "F6": "2 Cu at 1.86 and 2.14 Å (126° apart) and 2 K at 2.78 and 2.80 Å"}, "shortest_distances_of_other_pairs_Å": {"Cu–Cu": 3.25, "Cu–Co": 3.53, "K–Cu": 3.6, "K–Co": 3.8, "K–K": 3.81}, "lowest_mixture_of_other_formulas": [{"formula": "CuF2", "space_group": "P2_1/c", "share_of_atoms": 0.5, "formation_energy_eV_per_atom": -1.878, "structure_is_from": "the Materials Project"}, {"formula": "K2CoF6", "space_group": "Fm-3m", "share_of_atoms": 0.5, "formation_energy_eV_per_atom": -2.502, "structure_is_from": "the Materials Project"}], "energy_above_that_mixture_meV_per_atom": 1}, "notes_on_the_results": {"notes": ["The crystal's relaxation moved far from the starting structure.", "The crystal's relaxation began in space group R-3m with 18 atoms in the primitive cell, and didn't keep that symmetry.", "Through their 6 F, Cu1 and Cu3 each share edges with 2 Cu, and corners with 2 Cu (Cu–F–Cu 126 to 128°) and 2 Co. Through its 6 F, Cu2 shares corners with 4 Cu (Cu–F–Cu 126 to 128°) and 2 Co. Through its 6 F, Co shares corners with 6 Cu. That count leaves out K.", "The magnetic order is undecided, since the order that was lowest in rougher runs has no final run on this structure.", "The pattern of the opposed spins is in doubt, since the order that was lowest in rougher runs seems to lack a change of structure by which the ground state gained.", "Occupations of the d shells' natural orbitals, out of 1 for each spin, with U = 2.3 eV on Co and 3 eV on Cu: Cu2, majority 1.00, 0.99 × 4 and minority 1.00 × 3, 0.97, 0.20; Cu3, majority 1.00, 0.99 × 3, 0.98 and minority 1.00 × 2, 0.99, 0.98, 0.24; Cu1, majority 0.99 × 5 and minority 0.99 × 3, 0.46, 0.40; Co, majority 1.00 × 3, 0.99, 0.98 and minority 1.00, 0.32, 0.16, 0.14 × 2.", "The electrons with a U may settle in several states, and this is the lowest that a search found in this cell. The orbitals with a U have less symmetry than the starting structure, and the atoms were free to follow.", "The band gap is direct, at the zone-boundary point k = (0.5, 0.5, 0). Both edges of the gap belong to the majority spin. The conduction bands are as low at the zone-boundary point k = (0.5, 0, −0.5), to within 0.01 eV. Here k is in the reciprocal axes of the conventional cell."]}, "run_times": {"relaxation_and_ground_state": ["The learned potential PET-OMat, first guess at the structure, which DFT may not use (18 atoms): 12 s on 4 vCPUs (AMD EPYC).", "r²SCAN+U single point, 18 runs (18 atoms): from 7 s (4×4×4 k-mesh, light settings) to 46 s (48 k-points, spin-polarised, light settings) on 4 vCPUs, summing to 6.3 min.", "r²SCAN+U single point, 63 runs (spin-polarised): from 6 s (18 atoms, 72 k-points, light settings) to 94 s (36 atoms, 54 k-points, light settings) on 16 vCPUs, summing to 31 min.", "r²SCAN+U search for the lowest filling of the orbitals, 3 runs (18 atoms, spin-polarised, light settings): from 33 s (12 k-points) to 13 min (16 k-points) on 4 vCPUs, summing to 15 min.", "r²SCAN+U relaxation, 23 runs (spin-polarised): from 11 s (18 atoms, 72 k-points, 3 steps) to 7.5 min (36 atoms, 72 k-points, 12 steps) on 16 vCPUs, summing to 39 min.", "r²SCAN+U single point, 3 runs (18 atoms, spin-polarised, light settings): from 69 s (98 k-points) to 86 s (128 k-points) on 4 vCPUs (Intel Xeon), summing to 3.8 min.", "r²SCAN+U single point (36 atoms, 64 k-points, spin-polarised, light settings): 4.5 min on 16 vCPUs (Intel Xeon).", "r²SCAN+U single point with band energies, 3 runs (18 atoms, 180 k-points, spin-polarised): from 17 s (bands at 15 k-points) to 36 s (bands at 46 k-points) on 16 vCPUs, summing to 79 s.", "Together these used 22 vCPU-hours."]}}